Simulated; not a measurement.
{"reaction": "Ti(C5Me5)(OH)3 → Ti(C5Me5)(OH)2 + OH", "what": "Loss of OH from trihydroxo(pentamethylcyclopentadienyl)titanium as a radical, in the gas", "ligands": {"C5Me5": "pentamethylcyclopentadienyl", "OH": "hydroxo"}, "about": "Each species is calculated as one uncharged molecule in vacuum, in its lowest form found, whatever its form in a real solid, liquid or vapour. Molecules are chosen to fill series, and some have never been made.", "series": ["Loss of X from Ti(C5Me5)X3 as a radical, in the gas", "Loss of OH from Ti(OH)3Z as a radical, in the gas"], "method": {"program": "The DFT code, in Gaussian basis sets, with all electrons and scalar relativity (X2C).", "structures": "Shapes, conformers and spins were searched with the learned potential OrbMol-v2. The lowest few of each spin were then relaxed in PBE0-D3(BJ), which also gave the harmonic vibrations. That used x2c-TZVPPall on C and H, and the energies' basis on other atoms.", "energies": "Single points on those structures, each with a search for lower electronic states, in x2c-TZVPPall (quadruple zeta from K on) with added diffuse functions, and with no counterpoise correction. Open shells are unrestricted, and so is a singlet where that lowers it. Each species has the spin that is lowest in ωB97M-V, which is the main method. ωB97M(2) is a double hybrid. Its second-order term can fail badly for a partly filled d shell, above all in the first row.", "CCSD(T)": "On restricted Hartree–Fock orbitals, in x2c-TZVPPall, plus MP2's change on going to x2c-QZVPPall with added diffuse functions. Hf to Hg instead have cc-pwCVTZ-PP and cc-pwCVQZ-PP, with core potentials. The valence is correlated, with any shells just under it, and the rest is frozen. It isn't extrapolated to a complete basis.", "thermal_terms": "An ideal gas at 1 bar, of rigid rotors with PBE0-D3(BJ)'s unscaled harmonic vibrations. The entropy of modes under about 100 cm⁻¹ is damped by Grimme's formula. Only one conformer counts, so entropies and free energies of floppy molecules are rough. All the methods share these terms, and the spin–orbit shift.", "charges_and_bond_orders": "Intrinsic charges and spin populations come from the DFT code's own form of intrinsic atomic orbitals, and bond orders are Wiberg–Mayer indices in similar orbitals.", "spin_orbit_coupling": "Only degenerate radicals' first-order lowering is counted, from their PBE0 orbitals, or for a free atom from the DFT code's built-in PBE atom."}, "check_against_measurements": "This reaction counts as unchecked, as the check had too few cases like it. On 30 measured transition metals' bond enthalpies (nearly all to F, Cl or methyl, and none of them to Zr or Hf), ωB97M-V is off by a mean of 18 kJ/mol (4.8%), and passes the marks that were set beforehand.", "check_of_the_search": "Of 139 random reactions that were searched again, with 2.5 times the effort and other random starts, 0 of 263 species and 2 of 32 saddles came out over 4 kJ/mol lower. The largest fall in a barrier was 41 kJ/mol (13%). The reaction enthalpies moved by a mean of 0.1 kJ/mol (0.04%). That leaves out 1 whose repeat hadn't ended.", "products_less_reactants": {"enthalpy_at_298_K_kJ_per_mol": {"ωB97M-V": 396.3, "PBE0-D3(BJ)": 395.4, "r²SCAN-D4": 425.1, "ωB97M(2)": 418.2, "CCSD(T)": 418.3}, "agreement": "The 5 values agree on its sign. They span 30 kJ/mol, or 8% of ωB97M-V's.", "its_parts_kJ_per_mol": {"ωB97M-V electronic energy": 406.9, "spin–orbit shift": -0.8, "PBE0-D3(BJ) zero-point energy": -15.5, "heating to 298 K": 5.6}, "PBE0-D3(BJ)_entropy_at_298_K_J_per_mol_K": 174, "ωB97M-V_Gibbs_energy_at_1_bar_kJ_per_mol": {"298 K": 344, "500 K": 310, "700 K": 276}, "D3(BJ)_dispersion's_part_of_PBE0's_value_kJ_per_mol": 9.9}, "the_broken_bond_in_PBE0-D3(BJ)": {"ligand": "OH", "distances_Å": {"Ti–O": 1.854}, "bond_order": 0.88, "relaxed_force_constant_N_per_m": 303, "ligand's_intrinsic_charge_e": -0.44, "ligand's_Bader_charge_e": -0.62, "electronic_energy_to_part_the_unrelaxed_fragments_kJ_per_mol": 455, "their_relaxation_afterwards_kJ_per_mol": {"the rest": -48, "the ligand": 0}}, "ceilings_on_the_rate": {"method": "A rough ceiling, as no path was searched: the equilibrium constant, times the rate at which the two products would rejoin if every collision of hard spheres 5 Å across did so, and at most kT/h. A barrier to rejoining, a change of spin or the need to line up makes the real rate lower, perhaps by powers of ten. It's the forward rate alone, in the high-pressure limit, so a small molecule at a reactor's pressure can be far slower, and a surface far faster. The rates aren't checked against measurements, and an error of 10 kJ/mol changes one 8-fold at 300 °C. The methods share their entropies, whose error can be tenfold too, and isn't in the spread.", "200 °C": {"log10_of_the_rate_per_s": {"ωB97M-V": -24.7, "PBE0-D3(BJ)": -24.6, "r²SCAN-D4": -27.9, "ωB97M(2)": -27.1, "CCSD(T)": -27.1}, "spread_across_methods_in_powers_of_ten": 3.3, "in_ωB97M-V": {"set_by": "the products' parting", "ΔH_kJ_per_mol": 396, "log10_of_the_prefactor_of_exp(−ΔH/RT)_per_s": 19.0}}, "300 °C": {"log10_of_the_rate_per_s": {"ωB97M-V": -17.1, "PBE0-D3(BJ)": -17.0, "r²SCAN-D4": -19.8, "ωB97M(2)": -19.1, "CCSD(T)": -19.1}, "spread_across_methods_in_powers_of_ten": 2.7, "in_ωB97M-V": {"set_by": "the products' parting", "ΔH_kJ_per_mol": 395, "log10_of_the_prefactor_of_exp(−ΔH/RT)_per_s": 18.9}}, "400 °C": {"log10_of_the_rate_per_s": {"ωB97M-V": -11.8, "PBE0-D3(BJ)": -11.8, "r²SCAN-D4": -14.1, "ωB97M(2)": -13.5, "CCSD(T)": -13.5}, "spread_across_methods_in_powers_of_ten": 2.3, "in_ωB97M-V": {"set_by": "the products' parting", "ΔH_kJ_per_mol": 395, "log10_of_the_prefactor_of_exp(−ΔH/RT)_per_s": 18.8}}}, "species": [{"species": "Ti(C5Me5)(OH)3", "name": "trihydroxo(pentamethylcyclopentadienyl)titanium", "formula": "C10H18O3Ti", "spin": "singlet", "starts_relaxed": {"by the learned potential": 32, "by DFT, until clearly higher": 2}, "in_PBE0-D3(BJ)": {"bonds_to_the_centre": [{"ligand": "C5Me5", "count": 1, "binds": "by 5 of its 5 possible donor atoms", "distances_Å": {"Ti–C": [2.353, 2.367, 2.367, 2.371, 2.373]}, "sum_of_those_bonds'_orders": 1.16, "ligand's_intrinsic_charge_e": -0.23}, {"ligand": "OH", "count": 1, "distances_Å": {"Ti–O": 1.854}, "bond_order": 0.88, "relaxed_force_constant_N_per_m": 303, "ligand's_intrinsic_charge_e": -0.44}, {"ligand": "OH", "count": 2, "distances_Å": {"Ti–O": 1.819}, "bond_order": 0.97, "relaxed_force_constant_N_per_m": 309, "ligand's_intrinsic_charge_e": -0.4}], "angles_degrees": {"C5Me5–Ti–O": [109, 116], "O–Ti–O": [103, 106]}, "centre's_charge_e": {"intrinsic": 1.47, "Bader": 2.19}, "dipole_moment_D": 2.87, "highest_filled_level_eV": -6.44, "orbital_gap_eV": 5.85, "zero_point_energy_kJ_per_mol": 689.6, "entropy_at_298_K_J_per_mol_K": 568, "strongest_harmonic_infrared_bands_[cm⁻¹,km/mol]": [[483, 142], [541, 278], [716, 163], [3044, 156], [3951, 170]], "atoms_Å": "Ti 0.000 0.000 0.000; C 1.556 2.481 1.710; C 0.291 2.127 1.011; C 0.039 2.342 -0.368; C 1.005 2.950 -1.324; C -1.271 1.888 -0.651; C -1.966 1.969 -1.964; C -1.826 1.378 0.551; C -3.186 0.788 0.709; C -0.862 1.538 1.580; C -1.054 1.186 3.013; H 2.420 2.162 1.126; H 1.626 3.562 1.862; H 1.621 2.006 2.689; H 1.076 4.031 -1.170; H 1.999 2.523 -1.189; H 0.708 2.784 -2.359; H -2.697 1.167 -2.082; H -2.509 2.913 -2.062; H -1.265 1.915 -2.798; H -3.536 0.337 -0.220; H -3.914 1.550 1.001; H -3.198 0.009 1.472; H -0.119 0.882 3.486; H -1.437 2.041 3.577; H -1.776 0.376 3.134; O 1.832 0.112 -0.263; H 2.255 -0.724 -0.471; O -0.238 -1.272 1.279; H -0.357 -1.225 2.225; O -0.663 -0.804 -1.490; H -1.057 -0.466 -2.291"}}, {"species": "Ti(C5Me5)(OH)2", "name": "dihydroxo(pentamethylcyclopentadienyl)titanium", "formula": "C10H17O2Ti", "spin": "doublet", "⟨S²⟩_in_ωB97M-V": 0.753, "starts_relaxed": {"by the learned potential": 32, "by DFT, until clearly higher": 2}, "in_PBE0-D3(BJ)": {"bonds_to_the_centre": [{"ligand": "C5Me5", "count": 1, "binds": "by 5 of its 5 possible donor atoms", "distances_Å": {"Ti–C": [2.322, 2.342, 2.346, 2.353, 2.357]}, "sum_of_those_bonds'_orders": 1.11, "ligand's_intrinsic_charge_e": -0.36}, {"ligand": "OH", "count": 2, "distances_Å": {"Ti–O": 1.828}, "bond_order": 0.93, "relaxed_force_constant_N_per_m": 310, "ligand's_intrinsic_charge_e": -0.45}], "angles_degrees": {"C5Me5–Ti–O": [123], "O–Ti–O": [115]}, "centre's_charge_e": {"intrinsic": 1.26, "Bader": 1.83}, "centre's_intrinsic_spin_population": 1.04, "dipole_moment_D": 2.82, "highest_filled_level_eV": -5.03, "orbital_gap_eV": 4.3, "zero_point_energy_kJ_per_mol": 651.6, "entropy_at_298_K_J_per_mol_K": 559, "strongest_harmonic_infrared_bands_[cm⁻¹,km/mol]": [[380, 248], [684, 138], [738, 152], [3039, 186], [3981, 179]], "atoms_Å": "Ti 0.000 0.000 0.000; C 1.959 -0.461 -2.741; C 1.032 0.487 -2.058; C 1.405 1.507 -1.144; C 2.793 1.813 -0.693; C 0.232 2.205 -0.765; C 0.166 3.376 0.155; C -0.874 1.609 -1.428; C -2.289 2.078 -1.372; C -0.371 0.559 -2.243; C -1.181 -0.300 -3.152; H 2.296 -0.058 -3.702; H 2.848 -0.657 -2.142; H 1.481 -1.420 -2.941; H 2.808 2.212 0.322; H 3.425 0.925 -0.704; H 3.263 2.557 -1.344; H -0.755 3.379 0.739; H 0.203 4.316 -0.403; H 1.003 3.384 0.855; H -2.484 2.834 -2.139; H -2.527 2.526 -0.407; H -2.992 1.260 -1.537; H -0.707 -1.269 -3.318; H -2.180 -0.483 -2.752; H -1.304 0.170 -4.133; O -0.615 -1.705 -0.240; H -0.914 -2.310 -0.912; O 0.301 0.471 1.740; H 0.562 1.201 2.293"}}, {"species": "OH", "name": "hydroxyl radical", "formula": "HO", "smiles": "[OH]", "spin": "doublet", "⟨S²⟩_in_ωB97M-V": 0.753}], "run_times": ["search over shapes, conformers and spins, with the learned potential OrbMol-v2, 3 runs (2 to 32 atoms): 14 to 382 s each on 4 vCPUs (AMD EPYC, Intel Xeon).", "PBE0-D3(BJ) relaxations and vibrations, in the DFT code, 2 runs (30 to 32 atoms): 339 to 798 s each on 16 vCPUs (AMD EPYC).", "single points in four functionals, with PBE0's charges and bond orders, in the DFT code, 2 runs (30 to 32 atoms): 303 to 538 s each on 16 vCPUs (AMD EPYC).", "PBE0-D3(BJ) relaxations and vibrations, in the DFT code (2 atoms): 5 s on 4 vCPUs (AMD EPYC).", "single points in four functionals, with PBE0's charges and bond orders, in the DFT code (2 atoms): 8 s on 4 vCPUs (AMD EPYC).", "CCSD(T) in a triple-zeta basis, and MP2 in a quadruple-zeta one, in the DFT code, 2 runs (30 to 32 atoms): 106 to 257 s each on one H200.", "CCSD(T) in a triple-zeta basis, and MP2 in a quadruple-zeta one, in the DFT code (2 atoms): 3 s on 4 vCPUs (AMD EPYC).", "PBE0-D3(BJ) single points of the two unrelaxed fragments, in the DFT code (30 atoms): 58 s on 8 vCPUs (AMD EPYC)."]}